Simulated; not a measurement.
{"formula": "Rb4Au7Sn2", "space_group": "R-3m", "property": "electric field gradients and quadrupole couplings", "method": {"name": "r²SCAN", "program": "dft", "known_error": "These runs use's own PAW data, which differ from the ground state's."}, "notes": ["The gradients are for atoms at rest. Vzz is the tensor's principal value of largest size. A coupling is the size of eQVzz/h, for the isotope's tabulated quadrupole moment Q (Stone, IAEA, INDC(NDS)-0833, 2021). A site's number counts its element's sites in the structure's order.", "Spin–orbit coupling is left out, which can move the gradients at and beside Au and Sn. In our tests it moved some heavy elements' by next to nothing, and Bi's in Bi₂Se₃ by over half."], "caution": "Some of these results are doubtful; see the notes after them.", "values": {"sites": {"Rb1": {"Vzz_1e21_V_per_m2": -0.37, "asymmetry": 0.0, "isotope": "87Rb", "quadrupole_coupling_size_MHz": 1.21, "highest_NQR_line_MHz": 0.603}, "Rb2": {"Vzz_1e21_V_per_m2": 0.5, "asymmetry": 0.0, "isotope": "87Rb", "quadrupole_coupling_size_MHz": 1.61, "highest_NQR_line_MHz": 0.806}, "Au1": {"Vzz_1e21_V_per_m2": -35.9, "asymmetry": 0.0, "Vzz_axis": "along c", "isotope": "197Au", "quadrupole_coupling_size_MHz": 475, "highest_NQR_line_MHz": 238}, "Au2": {"Vzz_1e21_V_per_m2": -40.0, "asymmetry": 0.09, "Vzz_axis": "towards a neighbouring Sn", "isotope": "197Au", "quadrupole_coupling_size_MHz": 529, "highest_NQR_line_MHz": 265}, "Sn": {"Vzz_1e21_V_per_m2": 6.43, "asymmetry": 0.0}}}, "structure": {"cell": {"a": 6.851, "c": 29.184}, "sites": [["Rb", "6c", 0, 0, 0.1877], ["Rb", "6c", 0, 0, 0.3157], ["Au", "3a", 0, 0, 0], ["Au", "18h", 0.1355, 0.8645, 0.077], ["Sn", "6c", 0, 0, 0.4502]], "relaxed_in": "r²SCAN", "starting_structure": "a measured one from the Crystallography Open Database"}, "ground_state": {"method": "r²SCAN", "program": "dft", "energy_above_hull_meV_per_atom": 0, "magnetic_order": "none"}, "notes_on_the_results": {"notes": ["By Löwdin's projections in the DFT code, Au1's d orbitals hold 9.77 electrons, and dxy + dx²−y² − (dxz + dyz)/2 − dz² is +0.10, with z along the axis of Vzz; Au2's d orbitals hold 9.79 electrons, and dxy + dx²−y² − (dxz + dyz)/2 − dz² is +0.12, with z along the axis of Vzz. These counts move charge from anions to cations, so they compare only between sites with like neighbours, and to about 0.03 electron. A positive imbalance makes Vzz more positive, but uneven p orbitals, which aren't counted, often outweigh it.", "The gradient at Au1 and Au2 is less sure than the known error says. Those of linear gold(I) were 11 to 38% too small, and those of square-planar gold(III) up to 1.9 mm/s off, most of all where the measured one is near zero.", "At Rb1, Rb2 and Sn, a coarser mesh of k-points may change the gradient by up to a quarter, or by 0.04 × 10²¹ V/m² where it is small."]}, "run_times": {"this_property": ["r²SCAN single point with electric field gradients (13 atoms, 500 k-points): 79 s on 4 vCPUs (Intel Xeon).", "r²SCAN single point with electric field gradients on a coarser k-mesh as a check (13 atoms, 256 k-points): 66 s on 4 vCPUs (Intel Xeon).", "r²SCAN single point (13 atoms, 256 k-points): 46 s on 4 vCPUs (AMD EPYC).", "Together these used 13 vCPU-minutes."]}}